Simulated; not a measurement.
{"formula": "Ba3GeS5", "space_group": "Pnma", "property": "relaxed structure and ground state", "method": {"name": "r²SCAN+D3", "program": "dft", "in_general": "The crystal is relaxed with density functional theory in a plane-wave PAW code, using r²SCAN+D3, with spin. That is r²SCAN, a meta-GGA functional, with the D3(BJ) correction for dispersion forces. DFT starts from a learned potential's guess (PET-MAD or PET-OMat) where that lies near the starting structure, and from the starting structure too where the guess goes far. A few collinear magnetic orders are tried wherever a moment survives, and the relaxation keeps the starting symmetry unless such an order lowers it. All this is at 0 K, for perfectly ordered crystals, without zero-point energy, spin–orbit coupling or a Hubbard U. D3 adds an attraction between pairs of atoms, whose strength goes by their elements and their numbers of neighbours. It is used with Becke–Johnson damping and without its three-body term. D4 has one, but its pair terms differ too, since they depend on charges and have other fitted numbers. In the binding between layers, chains or molecules, that difference outweighed the triples in about half of 38 crystals that we compared. For some elements the pairs' strength can change abruptly with the number of neighbours, which put steps of up to 75 meV per atom in the energies of their measured crystals as we scaled the cells. Such steps turned up with Cr, Mn, Fe, Co, Ni, Ge, Mo, Tc, Ru, Pd, In, Sn, W, Re, Tl and Pb, though seldom with some of them."}, "notes": ["The dispersion term of r²SCAN+D3 can change abruptly with an atom's number of neighbours. As we scaled measured crystals' cells, this put steps of up to 5 meV per atom in the energies of some with Ge. We didn't check this crystal or its elements' references for such a step. One could make its cell and energy wrong."], "structure": {"cell": {"a": 12.007, "b": 9.558, "c": 8.606}, "sites": [["Ba", "4c", 0.0201, 0.25, 0.1132], ["Ba", "8d", 0.1823, 0.018, 0.5764], ["Ge", "4c", 0.4009, 0.25, 0.8053], ["S", "4c", 0.2192, 0.25, 0.8494], ["S", "4c", 0.2658, 0.25, 0.3182], ["S", "4c", 0.4988, 0.25, 0.0196], ["S", "8d", 0.0556, 0.5596, 0.1797]], "relaxed_in": "r²SCAN+D3", "starting_structure": "a measured one from the Crystallography Open Database", "before_relaxation": {"space_group": "Pnma", "cell": {"a": 12.053, "b": 9.55, "c": 8.598}, "sites": [["Ba", "4c", 0.0215, 0.25, 0.1114], ["Ba", "8d", 0.1808, 0.0182, 0.5771], ["Ge", "4c", 0.4008, 0.25, 0.805], ["S", "4c", 0.2196, 0.25, 0.851], ["S", "4c", 0.2664, 0.25, 0.3186], ["S", "4c", 0.4972, 0.25, 0.0214], ["S", "8d", 0.0571, 0.5592, 0.1806]]}}, "values": {"volume_Å3_per_atom": 27.44, "density_g_per_cm3": 4.34, "formation_energy_eV_per_atom": -1.908, "band_gap_eV": 2.53, "least_direct_gap_eV": 2.62, "magnetic_order": "none"}, "measured": ["Measured at an unlisted temperature: a = 12.053 Å, b = 9.550 Å and c = 8.598 Å (Pan et al., Journal of Solid State Chemistry, 2014; COD 1562237). The relaxed volume is 0.2% smaller. In the measured cell, the relaxed fractional coordinates put every atom within 0.03 Å of its measured place."], "notes_on_the_results": {"notes": ["Relaxed Ba₃GeS₅: space group Pnma, 36 atoms in the primitive cell, 27.44 Å³ per atom, 4.34 g/cm³", "Neighbours: Ba1 has 8 S at 3.04 to 3.44 Å [BaS₈ triangular dodecahedron]. Ba2 has 9 S at 3.23 to 3.81 Å and 1 Ge at 3.61 Å. Ge has 4 S (2 at 2.18, 1 at 2.19 and 1 at 2.21 Å) [GeS₄ tetrahedron, angles 107 to 113°]. S1 and S3 have 1 Ge at 2.19 to 2.21 Å and 5 Ba at 3.17 to 3.43 Å. S2 has 6 Ba at 3.11 to 3.44 Å. S4 has 1 Ge at 2.18 Å and 5 Ba at 3.04 to 3.81 Å.", "Formation energy: −1.908 eV per atom, from bcc Ba (space group Im-3m), Ge (space group Fd-3m) and orthorhombic S₈ (space group Fddd).", "Magnetism: no moments survive from a start with parallel spins.", "Band gap (r²SCAN+D3): 2.53 eV, indirect, from Γ to a point near k = (0, 0, 0.43). The least direct gap is 2.62 eV, at a point near k = (0, 0, 0.32). Here k is in the reciprocal axes of the conventional cell."]}, "run_times": {"this_calculation": ["The learned potential PET-MAD, first guess at the structure, which DFT may not use (36 atoms): 13 s on 4 vCPUs (AMD EPYC).", "r²SCAN+D3 single point, 2 runs (36 atoms): 14 s (54 k-points) and 16 s (12 k-points, spin-polarised) on 16 vCPUs (AMD EPYC).", "r²SCAN+D3 relaxation (36 atoms, 12 k-points, 6 steps): 15 s on 16 vCPUs (AMD EPYC).", "r²SCAN+D3 single point with band energies, 3 runs (36 atoms, 12 k-points): from 12 s (bands at 14 k-points) to 26 s (bands at 48 k-points) on 16 vCPUs (AMD EPYC), summing to 51 s.", "s-dftd3, D3 dispersion energies at several volumes (36 atoms): 1 s on 4 vCPUs (AMD EPYC).", "Together these used 27 vCPU-minutes."]}}